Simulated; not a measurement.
{"formula": "Rh2CuGa", "space_group": "Fm-3m", "property": "surface energy and work function", "of": {"face": "(1 1 1)", "termination": "half a plane of Ga, with Rh at 0.86 Å beneath it as cut"}, "method": {"name": "r²SCAN on a slab", "program": "dft", "known_error": "In our r²SCAN tests, work functions were 0.2 eV too low on average and up to 0.7 (37 faces of 16 crystals), and five elements' mean surface energies within 21% of measurement; compounds' are untested."}, "notes": ["The surface stress is rough: in our test on one face of a metal, it went from 0.8 to 1.9 N/m with the mesh and the thickness.", "The cut leaves half of one plane on each side, and a face that ends in a whole plane can have very different values.", "The cut breaks 26.2 Rh–Ga (2.57 Å), 19.7 Cu–Ga (2.97 Å), 19.7 Rh–Rh (2.97 Å) and 13.1 Rh–Cu (2.57 Å) bonds per nm², for the two new faces together.", "The slab is bare and stoichiometric. A learned potential (PET-OMat) chose its cut and starting positions, from which r²SCAN relaxed it. A reconstruction may have been missed, and no other thickness was tried."], "values": {"surface_energy_J_per_m2": 2.32, "work_function_eV": 4.73, "tensile_surface_stress_averaged_over_directions_N_per_m": 1.4, "outer_atoms_move_out_from_slab_middle_A": {"Ga": -0.24}}, "structure": {"cell": {"a": 5.936}, "sites": [["Rh", "8c", 0.25, 0.25, 0.25], ["Cu", "4a", 0, 0, 0], ["Ga", "4b", 0.5, 0.5, 0.5]], "relaxed_in": "r²SCAN", "starting_structure": "a calculated one from the Materials Project", "slab": {"atoms": 40, "thickness_A": 17.1, "surface_cell": {"a": 4.2, "b": 7.27, "gamma": 90.0}}}, "ground_state": {"method": "r²SCAN", "program": "dft", "energy_above_hull_meV_per_atom": 18, "magnetic_order": "none"}, "notes_on_the_results": {"notes": ["Another cut of this face gives 2.39 J/m², as the mean of its two sides.", "Another cut of this face gives 2.32 J/m², as the mean of its two sides."]}, "run_times": {"this_property": ["The learned potential PET-OMat, first guess at the structure, which DFT may not use (4 atoms): 7 s on 4 vCPUs (AMD EPYC).", "The learned potential PET-OMat, screening and relaxations of candidate slabs, 3 runs (at most 112 atoms): from 27 s (1 face) to 51 s (7 faces) on 16 vCPUs, summing to 1.9 min.", "r²SCAN relaxation in a fixed cell, 5 runs (cell with vacuum): from 13 s (20 atoms, 81 k-points, 5 steps) to 1.9 min (40 atoms, 45 k-points, 5 steps) on 16 vCPUs, summing to 4.2 min.", "r²SCAN single point, 6 runs: from 34 s (20 atoms, 169 k-points, cell with vacuum) to 3.9 min (40 atoms, 104 k-points, cell with vacuum) on 16 vCPUs (Intel Xeon), summing to 8.3 min.", "r²SCAN single point, 3 runs (4 atoms): from 50 s (3,211 k-points) to 1.8 min (4,030 k-points) on 4 vCPUs (Intel Xeon), summing to 4.0 min.", "Together these used 4.1 vCPU-hours.", "These runs were for 5 cuts of its faces together."]}}